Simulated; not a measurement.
{"formula": "CeEuCoH6", "space_group": "F-43m", "property": "magnetic ground state among collinear orders", "method": {"name": "r²SCAN", "program": "dft", "known_error": "On compounds of Ce, Yb and the actinides in our tests, it told rightly whether a magnet has a net moment or is an antiferromagnet in 29 of 41, and gave moments to 30 of 43 that have no magnetic order. Its competing phases and elements may have used any of our builds. Put on one zero, their energies agreed within 0.13 meV per atom in nine of ten, but about one magnetic run in fifty ended in another state."}, "notes": ["The moments are spins alone, and a site's is that within a sphere whose radius is about 0.4 of its atom's shortest bond.", "r²SCAN leaves the 4f electron of trivalent Ce at the Fermi level, which can make an insulator a metal. A partly filled 4f shell has several states in r²SCAN, and a calculation can end in one that is up to 0.1 eV per atom above the lowest. r²SCAN can make the volume of a compound of divalent Eu 5% too small.", "r²SCAN puts europium's filled 4f states too high, so the real gap may be much wider than r²SCAN's.", "The moment on Ce is the spin alone, without the orbital moment, which opposes the spin and is usually larger.", "r²SCAN puts the magnetic metals Cr, Fe and Co too low in energy beside many of their compounds, so this crystal's energy above the hull may be too high."], "caution": "Some of these results are doubtful; see the notes after them.", "structure": {"cell": {"a": 7.24}, "sites": [["Ce", "4a", 0, 0, 0], ["Eu", "4b", 0.5, 0.5, 0.5], ["Co", "4c", 0.25, 0.25, 0.25], ["H", "24g", 0.017, 0.25, 0.25]], "relaxed_in": "r²SCAN", "starting_structure": "a calculated one, made by putting other elements into a structure from the Materials Project or the Crystallography Open Database and relaxing it with the learned potential PET-OMat"}, "values": {"magnetic_order": "antiferromagnetic", "kind_of_order_is_decided_in_this_method": false, "net_moment_μB_per_formula_unit": 0.0, "site_moments_μB": {"Ce": [1.01, -1.01], "Eu": [6.68, -6.68], "Co": [1.29, -1.29]}, "list_of_orders": [{"order": "parallel spins", "energy_meV_per_magnetic_atom": 0}, {"order": "the ground state's order (spins opposed in half of the Co–Co pairs at 5.12 Å, all at 7.24 Å, half of the Ce–Eu pairs at 3.62 Å and 1/4 of the Ce–Co pairs at 3.13 Å)", "energy_meV_per_magnetic_atom": 11.2}, {"order": "spins opposed in half of the Co–Co pairs at 5.12 Å, 2/3 at 7.24 Å, 1/3 of the Ce–Eu pairs at 3.62 Å and 1/4 of the Ce–Co pairs at 3.13 Å", "energy_meV_per_magnetic_atom": 11.4}, {"order": "Ce opposed to Eu and Co (spins opposed in none of the Co–Co pairs at 5.12 Å, none at 7.24 Å, all of the Ce–Eu pairs at 3.62 Å and all of the Ce–Co pairs at 3.13 Å) (0.8 μB on Ce)", "energy_meV_per_magnetic_atom": 14.3}, {"order": "Ce and Eu opposed to Co (spins opposed in none of the Co–Co pairs at 5.12 Å, none at 7.24 Å, none of the Ce–Eu pairs at 3.62 Å and all of the Ce–Co pairs at 3.13 Å)", "energy_meV_per_magnetic_atom": 58}, {"order": "Ce and Co opposed to Eu (spins opposed in none of the Co–Co pairs at 5.12 Å, none at 7.24 Å, all of the Ce–Eu pairs at 3.62 Å and none of the Ce–Co pairs at 3.13 Å)", "energy_meV_per_magnetic_atom": 59}]}, "ground_state": {"method": "r²SCAN", "program": "dft", "energy_above_hull_meV_per_atom": 17}, "notes_on_the_results": {"notes": ["By their coarse meshes of k-points, the list's energies can be several meV off.", "The magnetic order is undecided, since the lowest states are too close to rank with confidence. One of them has a net moment of 8.0 μB per formula unit, and the values are for another. Co spins are opposed in half of the Co–Co pairs at 5.12 Å and in all at 7.24 Å. Ce and Eu spins are opposed in half of the Ce–Eu pairs at 3.62 Å and in half of the Ce–Ce pairs at 5.12 Å. The spins form (111) layers 1.1 to 2.1 Å apart, three up and three down.", "This is the lowest state found from 11 collinear starts. The list's distances and energies, per Ce or Eu or Co atom, are from rougher runs with fewer k-points, on the structure relaxed from parallel spins. With the two compared states relaxed and with the full k-points, this state lies 83 meV per Ce or Eu or Co atom below parallel spins. The list leaves out further states, from +16.3 up.", "In its magnetic order, a distortion strains the crystal by up to 0.5% and shifts atoms by up to 0.03 Å, which is averaged out in the structure that is given. Before that averaging, Eu has 12 H (3 at 2.53, 6 at 2.57 and 3 at 2.58 Å)."]}}